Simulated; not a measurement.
{"formula": "Au2MnGe", "space_group": "Pmma", "property": "magnetocrystalline anisotropy and orbital moments", "method": {"name": "r²SCAN with spin–orbit coupling, in the projected form, by second variation, summed by tetrahedra", "program": "dft", "known_error": "On 20 ferromagnetic metals in our tests, given their measured structures and orders, it had the measured easy direction for 16 and the anisotropy constant within a factor of two for 10, but another order can reverse its sign. r²SCAN has no unique form for spins that can tilt. On 60 random magnets with small cells, in the DFT code but with smearing, older PAW data and coarser k-meshes, the spin–orbit part in its multicollinear form, which we trust less, differed from the projected form's by a median of 21%, and had the other sign for 6. In the projected form, second variation came within 10% of self-consistent runs for 56 of the 58 of those that had both."}, "notes": ["These values belong to the calculated collinear order, which may well not be the real one, and another order would have others.", "The anisotropy is for 0 K, and includes the dipolar energy. We haven't tested the orbital moments against measurements.", "The remaining notes are on the crystal's structure and ground state.", "r²SCAN can give a metal moments that are too large, or that the real one lacks, and can choose the wrong order."], "caution": "Some of these results are doubtful; see the notes after them.", "structure": {"cell": {"a": 7.244, "b": 3.059, "c": 6.403}, "sites": [["Au", "4i", 0.0565, 0, 0.2152], ["Mn", "2f", 0.25, 0.5, 0.9128], ["Ge", "2e", 0.25, 0, 0.5624]], "relaxed_in": "r²SCAN", "starting_structure": "a calculated one from the Alexandria database"}, "values": {"anisotropy_constant_MJ_per_m3": 0.38, "anisotropy_energy_meV_per_magnetic_atom": 0.17, "easy_axis": "b", "hard_axis": "a", "direction_is_clear_of_the_k_point_error": true, "orbital_moments_μB": {"spins along b": {"Mn": -0.009, "Ge": 0.003}, "spins along c": {"Mn": -0.01, "Ge": 0.003}}}, "ground_state": {"method": "r²SCAN", "program": "dft", "energy_above_hull_meV_per_atom": 113, "magnetic_order": "antiferromagnetic", "kind_of_order_is_decided_in_this_method": false}, "notes_on_the_results": {"notes": ["In the calculated order, spins are parallel out to 3.06 Å, and opposed in all of the Mn–Mn pairs at 3.79 Å and in all at 4.87 Å. The real crystal's pattern can be another.", "Spin–orbit coupling is added to the collinear state by second variation. In r²SCAN the spin moments within atomic spheres are Mn ±4.10, Ge ±0.07 μB.", "The easiest direction is b. Spins along c cost 0.170 meV per magnetic atom more, and along a, the hardest, 2.374. The barrier between the first two is K = 0.38 MJ/m³, to within about 0.03 from the k-points and how they are summed.", "In meV per magnetic atom, the energy along c less that along b is made of +0.073 from spin–orbit coupling in second variation with smearing, +0.001 from removing the smearing and +0.096 from the dipolar fields between the atoms (without a sample's shape). Half the change in each element's spin–orbit energy is Au +0.422, Mn −0.177, Ge −0.269. That splits what two elements cause together equally between them, and would add up to the first part if second order were exact. Here the shares add up to −0.024, which is far from it, so they are at best a rough guide to which element causes the anisotropy.", "Orbital moments are means over a site's atoms, projected on orthogonalised (Löwdin) atomic orbitals, in second variation, and positive where parallel to the atom's spin.", "The elements' parts nearly cancel, so second variation may be far off a self-consistent result.", "The dipolar part is summed over the spin density of the run without spin–orbit coupling. It leaves out each atom's field on itself, taking an atom to be all the points that lie nearest to it.", "In its projected form, r²SCAN sees the spin density only along the direction that is being tested, so a tilt of the spins away from that direction has no exchange field.", "The finest k-mesh has 4,860 points. The directions' energies are summed on it by tetrahedra, which have no smearing but converge more slowly with the k-mesh. The density, the spin and orbital moments and the elements' shares have a Gaussian smearing of 0.1 eV. The PAW data and the cutoff, of 528 eV, are the defaults of the DFT code.", "The remaining notes are on the crystal's structure and ground state.", "The magnetic order is undecided, since the lowest states are too close to rank with confidence."]}, "run_times": {"this_property": ["r²SCAN single point (16 atoms, 180 k-points, spin-polarised): 80 s on 8 vCPUs (Intel Xeon).", "NumPy and SciPy, dipolar sum over the spin density: 9 s on 8 vCPUs (Intel Xeon).", "r²SCAN single point with force-theorem magnetic anisotropy, continued from the converged state, 2 runs (16 atoms, 180 k-points, spin-polarised): 25 min (1,440-point k-mesh for the non-self-consistent bands) and 33 min (4,860-point k-mesh for the non-self-consistent bands) on 8 vCPUs (Intel Xeon).", "Together these used 7.9 vCPU-hours."]}}